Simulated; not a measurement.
{"formula": "OsB2", "space_group": "Pmmn", "property": "shifts of the vibrations at Γ with pressure", "method": {"name": "harmonic modes at Γ, from force constants by perturbation theory in r²SCAN, in cells with 2% less and more volume, with the shape and atoms relaxed", "program": "Our DFT code, with our own scripts for the modes and their slopes", "known_error": "In our only test on a metal, Sb, the slope was nearly twice the measured one, while in 14 insulators without moments, half of 62 measured slopes, all under 10 cm⁻¹ per GPa, were met within 0.4."}, "notes": ["A Grüneisen parameter is −d ln ν/d ln V, and a slope is that times the frequency over the bulk modulus, both at zero pressure and 0 K.", "In our tests, two codes' Grüneisen parameters differed by up to 0.15 for lines above 170 cm⁻¹, and mostly by up to 0.4 for those from 90 to 150, and none under 90 was compared. For a line near 90 cm⁻¹ that pressure softens fast, they were −5.9 and −4.4.", "In our tests on 20 non-magnetic metals in r²SCAN, 1.5 times the k-points along each axis changed the highest line's Grüneisen parameter by 3% or less in 18, and by 10 and 14% in the other two.", "The k-points can move a metal's low modes far: in our tests a denser mesh raised one by half in one metal, and made a large imaginary one real in another.", "The values leave out spin–orbit coupling."], "caution": "Some of these results are doubtful; see the notes after them.", "structure": {"origin_choice": 2, "cell": {"a": 2.876, "b": 4.683, "c": 4.075}, "sites": [["Os", "2a", 0.25, 0.25, 0.1561], ["B", "4e", 0.25, 0.0557, 0.6388]], "relaxed_in": "r²SCAN", "starting_structure": "a measured one from the Crystallography Open Database"}, "values": {"highest_mode_slope_cm-1_per_GPa": 3.7, "highest_mode_gruneisen_parameter": 1.39, "least_gruneisen_parameter_of_modes_from_50_cm-1": 1.05, "modes": [{"frequency_cm-1": 88, "symmetry": "B2g", "allowed_in": "Raman", "gruneisen_parameter": 2.1, "slope_cm-1_per_GPa": 0.6, "kinetic_energy_and_motion": "Os 100%"}, {"frequency_cm-1": 153, "symmetry": "B3g", "allowed_in": "Raman", "gruneisen_parameter": 1.8, "slope_cm-1_per_GPa": 0.9, "kinetic_energy_and_motion": "Os 99%"}, {"frequency_cm-1": 215, "symmetry": "Ag", "allowed_in": "Raman", "gruneisen_parameter": 1.09, "slope_cm-1_per_GPa": 0.7, "kinetic_energy_and_motion": "Os 99%"}, {"frequency_cm-1": 428, "symmetry": "B3u", "allowed_in": "infrared", "gruneisen_parameter": 1.59, "slope_cm-1_per_GPa": 2.1, "kinetic_energy_and_motion": "B 90%"}, {"frequency_cm-1": 432, "symmetry": "B2u", "allowed_in": "infrared", "gruneisen_parameter": 1.42, "slope_cm-1_per_GPa": 1.9, "kinetic_energy_and_motion": "B 92%"}, {"frequency_cm-1": 483, "symmetry": "Au", "allowed_in": "neither Raman nor infrared", "gruneisen_parameter": 1.05, "slope_cm-1_per_GPa": 1.6, "kinetic_energy_and_motion": "B 100%"}, {"frequency_cm-1": 580, "symmetry": "B1u", "allowed_in": "infrared", "gruneisen_parameter": 1.51, "slope_cm-1_per_GPa": 2.7, "kinetic_energy_and_motion": "B 91%"}, {"frequency_cm-1": 581, "symmetry": "B3g", "allowed_in": "Raman", "gruneisen_parameter": 1.38, "slope_cm-1_per_GPa": 2.5, "kinetic_energy_and_motion": "B 99%"}, {"frequency_cm-1": 638, "symmetry": "B1g", "allowed_in": "Raman", "gruneisen_parameter": 1.69, "slope_cm-1_per_GPa": 3.4, "kinetic_energy_and_motion": "B 100%; stretches B–B"}, {"frequency_cm-1": 657, "symmetry": "B2g", "allowed_in": "Raman", "gruneisen_parameter": 1.68, "slope_cm-1_per_GPa": 3.5, "kinetic_energy_and_motion": "B 100%; stretches B–B"}, {"frequency_cm-1": 677, "symmetry": "Ag", "allowed_in": "Raman", "gruneisen_parameter": 1.83, "slope_cm-1_per_GPa": 3.9, "kinetic_energy_and_motion": "B 99%; stretches B–B"}, {"frequency_cm-1": 684, "symmetry": "B2u", "allowed_in": "infrared", "gruneisen_parameter": 1.37, "slope_cm-1_per_GPa": 2.9, "kinetic_energy_and_motion": "B 98%"}, {"frequency_cm-1": 713, "symmetry": "B3g", "allowed_in": "Raman", "gruneisen_parameter": 1.31, "slope_cm-1_per_GPa": 2.9, "kinetic_energy_and_motion": "B 100%"}, {"frequency_cm-1": 741, "symmetry": "Ag", "allowed_in": "Raman", "gruneisen_parameter": 1.62, "slope_cm-1_per_GPa": 3.8, "kinetic_energy_and_motion": "B 100%; stretches B–B"}, {"frequency_cm-1": 858, "symmetry": "B1u", "allowed_in": "infrared", "gruneisen_parameter": 1.39, "slope_cm-1_per_GPa": 3.7, "kinetic_energy_and_motion": "B 99%; stretches B–B"}], "bulk_modulus_GPa": 320, "percent_change_of_axes_for_1_percent_of_volume": {"a": 0.41, "b": 0.33, "c": 0.26}}, "measured": ["Measured: bulk modulus 365 GPa.", "Measured: bulk modulus 365 GPa (X-ray diffraction under pressure)."], "ground_state": {"method": "r²SCAN", "program": "our DFT code", "energy_above_hull_meV_per_atom": 0, "magnetic_order": "none"}, "notes_on_the_results": {"notes": ["If it's really a metal, free electrons largely hide the infrared lines.", "A separate calculation of its harmonic spectrum, by frozen waves, found no imaginary mode at its own wavevectors.", "The remaining notes are on the crystal's structure and ground state.", "Only estimates put some other structures of this formula higher, so one may still be lower. They rest partly on a stored DFT result in VASP's r²SCAN, shifted by a fit to the scale of our DFT code's r²SCAN, and partly on a structure that a learned potential relaxed, and DFT didn't."]}, "run_times": {"this_property": ["Our DFT code, r²SCAN relaxation in a fixed cell, 4 runs (6 atoms, 1,584 k-points): from 5 s to 13 s (both of those: 3 steps) on 16 vCPUs, summing to 35 s.", "Our DFT code, r²SCAN relaxation in a fixed cell, 2 runs (6 atoms, 1,584 k-points, 3 steps): 10 to 11 s each on 16 vCPUs (Intel Xeon).", "Our DFT code, r²SCAN DFPT Γ-point phonons with their ground state, 3 runs (6 atoms, 1,584 k-points): 2.4 to 2.5 min each on 16 vCPUs (Intel Xeon), summing to 7.4 min.", "Together these used 2.2 vCPU-hours."]}}